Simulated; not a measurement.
{"material": "A free film of antipolar orthorhombic (Pbca) ZrO2 with (210) faces, 12 layers of cations thick, at its crystal's own lattice, bare", "series": ["A free film of antipolar orthorhombic (Pbca) ZrO2 with (210) faces, at its crystal's own lattice, bare. What changes is the thickness.", "A free film of ZrO2 with faces that come from the fluorite cube's {110}, 12 layers of cations thick, at its crystal's own lattice, bare. What changes is the phase and its face.", "A free film of a compound in the phase antipolar orthorhombic (Pbca) with (210) faces, 12 layers of cations thick, at its crystal's own lattice, bare. What changes is the compound."], "method": "Plane-wave PAW DFT in VASP 6.6.1, with static nuclei and a 600 eV cutoff, on a neutral periodic film of Zr48O96 with 14 Å of vacuum and a dipole correction. It was cut from the crystal's r²SCAN+rVV10 structure (indexed on a cell of 10.068, 5.263 and 5.085 Å at 90.0°, 90.0° and 90.0°), with a face of 5.085 × 14.566 Å at 90.0°. Energies are on a 2×1 k-mesh that is shifted off Γ. Levels are on a 2×2 one with Γ, which can miss a band's edge, and so are HSE06's energies, as differences from r²SCAN+rVV10's. One-shot HSE06 is HSE06's energy and levels on r²SCAN+rVV10's orbitals, without self-consistency. There is no vibrational energy, substrate or electrode. The learned potential PET-MAD, with an electrostatic term of ours, relaxed 357 arrangements of a face on 1 cut between the layers of cations, with the inside held, and then 23 whole films. It also relaxed 4 starts made from the forms that like films take at another thickness or strain, in a smaller cell or in a like compound. With steps from PET-MAD, r²SCAN+rVV10 relaxed 1 structure. No larger cell was searched, and no other phase unless this film or a like one fell into it. Every atom was free, with no symmetry. The other functionals' values are single points on that structure and on its crystal's. Quantum ESPRESSO's are from its version 7.5, on PseudoDojo's norm-conserving files at 90 Ry. By our own marks, a film keeps its phase if at most a twentieth of its middle layers' bonds break, as few are new, and as vectors they lie within 0.35 Å of the crystal's on average. A bond that moves by over 1.2 Å counts as broken.", "known_errors": ["r²SCAN+rVV10's bare surface energies, as means over Wulff shapes, against 17 measured on oxides, nearly all by calorimetry on powders: 28% off on average (our mark is 25%), and 7 are too large in size; the changes between them are 79% off (mark 50%), and 37 of 49 go the right way. This missed our marks. The measurements disagree too: monoclinic ZrO2 has 3.45 J/m² by its heat of solution (Radha et al., 2009), and 1.93 by that of adsorbing water (Drazin and Castro, 2015).", "r²SCAN+rVV10's shifts of the outer atoms, against 18 from diffraction on TiO2, Al2O3, MgO and ZnO: 64% off on average (our mark is 40%), and 12 are too large in size; 16 of 18 have the right sign. This missed our marks.", "The crystals' ionisation energies in HSE06, one-shot or self-consistent, against 9 from photoemission on oxides and GaN: 7% off on average (our mark is 10%), and 3 are too large in size; the changes between them are 71% off (mark 50%), and 24 of 27 go the right way. This missed our marks.", "A search with twice the effort, from another seed, found a lower form, by over 0.02 J/m², in 0 of 40 bare films that keep their phase. The largest gain was 0.00 J/m², or 0% of their mean surface energy.", "The records give the forms so found, but a film with no such start may have missed as much.", "In PBEsol, Quantum ESPRESSO's energies for each area differ from VASP's by 1.1% on average, in 82 of our bare films.", "On average over the 319 of our bare ZrO2 films that had both, one-shot HSE06 differs from self-consistent HSE06 by 0.2% in the energy for each area, +0.05 eV (+0.6%) in the ionisation energy and +0.12 eV (+2.4%) in the gap."], "thickness_at_the_crystal's_density_nm": 2.18, "r²SCAN+rVV10_phase": "Of the 156 bonds that its middle has as cut, it has broken 0, and it has made 0 new. As vectors they lie 0.02 Å from the crystal's. The coordination there is 6.9. So it keeps its phase.", "energies": {"about": "The film's energy over that of its crystal, for the area of its two faces, so it's their mean.", "surface_energy_J_per_m2": {"r²SCAN+rVV10": 1.874, "r²SCAN": 1.635, "PBEsol": 1.505, "LDA": 1.703, "one-shot HSE06": 1.506, "PBEsol in Quantum ESPRESSO": 1.521, "spread_as_percent_of_the_main_value": 20}, "the_compound's_usual_phase": "monoclinic (P2₁/c)", "the_film's_energy_over_that_phase's_crystal_meV_per_cation": {"r²SCAN+rVV10": 382.0, "r²SCAN": 354.8, "PBEsol": 330.9, "LDA": 354.4, "one-shot HSE06": 344.5}, "its_own_crystal's_part_of_that_meV_per_cation": {"r²SCAN+rVV10": 21.0, "r²SCAN": 39.8, "PBEsol": 41.0, "LDA": 26.4, "one-shot HSE06": 54.5}}, "r²SCAN+rVV10_stress": {"about": "The film's stress beyond its crystal's, as the mean of its two faces. It's positive where a face would shrink, and x is along the cell's first axis.", "surface_stress_N_per_m": {"xx": -2.61, "yy": 0.62, "xy": 0.0}}, "levels_eV": {"the_top's_vacuum_over_the_bottom's": {"r²SCAN+rVV10": 0.0, "r²SCAN": 0.0, "PBEsol": 0.0, "LDA": 0.0}, "about_the_edges": "Against the vacuum beside each face. The film's own edges are its last filled and first empty levels, wherever in the film they lie. The crystal's edges are those of the bulk, placed by the mean potential at the middle layers' cations, so they leave out surface states and confinement.", "the_film's_own_edges": {"r²SCAN+rVV10": {"top": {"ionisation_energy": 5.89, "electron_affinity": 1.91}, "bottom": {"ionisation_energy": 5.89, "electron_affinity": 1.91}, "gap": 3.97}, "one-shot HSE06": {"top": {"ionisation_energy": 6.63, "electron_affinity": 1.45}, "bottom": {"ionisation_energy": 6.64, "electron_affinity": 1.45}, "gap": 5.18}}, "the_crystal's_edges": {"r²SCAN+rVV10": {"top": {"ionisation_energy": 6.26, "electron_affinity": 1.9}, "bottom": {"ionisation_energy": 6.26, "electron_affinity": 1.9}, "gap": 4.36}, "one-shot HSE06": {"top": {"ionisation_energy": 7.01, "electron_affinity": 1.44}, "bottom": {"ionisation_energy": 7.01, "electron_affinity": 1.44}, "gap": 5.57}}}, "r²SCAN+rVV10_structure": {"about": "Coordinations are Hoppe's effective ones, with their weighted bond lengths. An anion's charge is Bader's, with its hydrogens'. A face's anions are those down to 1.2 Å under its outer layer of cations.", "space_group_within_0.05_A": "P2_1/c", "its_cut_leaves_two_like_faces": true, "the_crystal": {"coordination": 6.8, "bond_A": 2.151, "bader_charge_e": 2.68, "anions": ["8 O on 3 cations at 2.12 Å, -1.34 e", "8 O on 4 cations at 2.19 Å, -1.35 e"]}, "layers_of_cations_from_the_top": {"coordination": [5.3, 6.7, 6.9, 6.8, 6.9, 6.8, 6.8, 6.9, 6.8, 6.9, 6.7, 5.3], "bond_A": [2.076, 2.146, 2.146, 2.15, 2.151, 2.151, 2.151, 2.151, 2.15, 2.146, 2.146, 2.076], "bader_charge_e": [2.59, 2.66, 2.68, 2.68, 2.68, 2.68, 2.68, 2.68, 2.68, 2.68, 2.66, 2.59]}, "spacings_between_them_A": [1.296, 2.236, 1.498, 2.1, 1.555, 2.079, 1.556, 2.1, 1.498, 2.236, 1.296], "their_changes_from_the_crystal's_percent": [-17.5, 8.2, -4.6, 1.6, -1.0, 0.6, -1.0, 1.6, -4.6, 8.2, -17.5], "each_face's_anions_and_any_foreign_ones_inside": {"top": ["2 O on 2 cations at 2.00 Å, -1.25 e", "8 O on 3 cations at 2.12 Å, -1.32 e"], "bottom": ["2 O on 2 cations at 2.00 Å, -1.25 e", "8 O on 3 cations at 2.12 Å, -1.32 e"]}, "cell_A": [[5.085, 0.0, 0.0], [0.0, 14.566, 0.0], [0.0, 0.0, 34.3]], "fractional_positions": {"O": "0.4984 0.3269 0.7959; 0.0026 0.8269 0.7959; 0.4057 0.5231 0.7953; 0.0953 0.0231 0.7953; 0.9808 0.3408 0.7938; 0.5201 0.8408 0.7938; 0.9021 0.5880 0.7808; 0.5988 0.0880 0.7808; 0.1106 0.1938 0.7603; 0.3903 0.6938 0.7603; 0.9982 0.4470 0.7347; 0.5026 0.9470 0.7347; 0.6123 0.2498 0.7323; 0.8886 0.7498 0.7323; 0.5027 0.4425 0.7320; 0.9981 0.9424 0.7320; 0.0002 0.0911 0.6927; 0.5006 0.5911 0.6927; 0.1215 0.2853 0.6910; 0.3792 0.7853 0.6910; 0.9993 0.5986 0.6890; 0.5015 0.0986 0.6890; 0.6289 0.3472 0.6635; 0.8719 0.8472 0.6635; 0.1279 0.4518 0.6538; 0.3729 0.9518 0.6538; 0.9975 0.7009 0.6284; 0.5033 0.2009 0.6284; 0.6292 0.5181 0.6278; 0.8716 0.0181 0.6278; 0.0047 0.2065 0.6265; 0.4961 0.7065 0.6265; 0.9987 0.3533 0.5857; 0.5021 0.8533 0.5857; 0.1298 0.5441 0.5844; 0.3710 0.0441 0.5844; 0.4984 0.3599 0.5832; 0.0024 0.8599 0.5832; 0.8704 0.1093 0.5576; 0.6303 0.6093 0.5576; 0.3713 0.2132 0.5482; 0.1294 0.7132 0.5482; 0.5026 0.4627 0.5229; 0.9981 0.9627 0.5229; 0.8708 0.2786 0.5217; 0.6300 0.7786 0.5217; 0.4984 0.9688 0.5206; 0.0023 0.4688 0.5206; 0.5024 0.1150 0.4794; 0.9983 0.6150 0.4794; 0.3707 0.3051 0.4783; 0.1300 0.8051 0.4783; 0.4980 0.6210 0.4771; 0.0027 0.1210 0.4771; 0.8713 0.3706 0.4518; 0.6294 0.8706 0.4518; 0.1303 0.9744 0.4424; 0.3704 0.4744 0.4424; 0.9984 0.2239 0.4168; 0.5023 0.7238 0.4168; 0.6298 0.0396 0.4156; 0.8709 0.5396 0.4156; 0.4986 0.2304 0.4143; 0.0021 0.7304 0.4143; 0.9961 0.8772 0.3735; 0.5046 0.3772 0.3735; 0.1291 0.0657 0.3722; 0.3715 0.5657 0.3722; 0.0032 0.3828 0.3716; 0.4975 0.8828 0.3716; 0.6278 0.1319 0.3462; 0.8728 0.6319 0.3462; 0.1289 0.2365 0.3365; 0.3718 0.7365 0.3365; 0.0014 0.4851 0.3110; 0.4991 0.9851 0.3110; 0.6215 0.2984 0.3090; 0.8792 0.7984 0.3090; 0.0005 0.9927 0.3073; 0.5001 0.4927 0.3073; 0.0026 0.1412 0.2680; 0.4979 0.6412 0.2680; 0.1121 0.3339 0.2677; 0.3885 0.8339 0.2677; 0.4981 0.1367 0.2653; 0.0025 0.6367 0.2653; 0.6105 0.3899 0.2397; 0.8902 0.8899 0.2397; 0.0986 0.4957 0.2192; 0.4020 0.9957 0.2192; 0.4806 0.2429 0.2062; 0.0200 0.7429 0.2062; 0.9055 0.0606 0.2047; 0.5950 0.5605 0.2047; 0.9982 0.2568 0.2041; 0.5024 0.7568 0.2041", "Zr": "0.7549 0.7212 0.7844; 0.7460 0.2212 0.7844; 0.7290 0.4513 0.7827; 0.7719 0.9513 0.7827; 0.2415 0.3280 0.7469; 0.2593 0.8280 0.7469; 0.2522 0.5653 0.7445; 0.2486 0.0653 0.7445; 0.7557 0.4735 0.6829; 0.7451 0.9735 0.6829; 0.7435 0.7118 0.6782; 0.7573 0.2118 0.6782; 0.2509 0.5854 0.6389; 0.2499 0.0854 0.6389; 0.2538 0.3263 0.6349; 0.2469 0.8263 0.6349; 0.7472 0.2345 0.5776; 0.7536 0.7345 0.5776; 0.7541 0.4751 0.5738; 0.7466 0.9751 0.5738; 0.2473 0.3474 0.5323; 0.2535 0.8474 0.5323; 0.2536 0.5881 0.5283; 0.2472 0.0881 0.5283; 0.7471 0.4957 0.4717; 0.7537 0.9957 0.4717; 0.7534 0.7364 0.4677; 0.7473 0.2364 0.4677; 0.2542 0.1087 0.4262; 0.2465 0.6087 0.4262; 0.2471 0.3492 0.4224; 0.2536 0.8492 0.4224; 0.7469 0.7574 0.3651; 0.7538 0.2574 0.3651; 0.7498 0.4984 0.3611; 0.7508 0.9984 0.3611; 0.2572 0.3719 0.3218; 0.2434 0.8719 0.3218; 0.2556 0.1102 0.3171; 0.2450 0.6102 0.3171; 0.7521 0.0184 0.2555; 0.7485 0.5184 0.2555; 0.7413 0.2556 0.2531; 0.7592 0.7556 0.2531; 0.2288 0.1324 0.2173; 0.2718 0.6324 0.2173; 0.2458 0.3625 0.2156; 0.2548 0.8625 0.2156"}}, "run_times": ["a search of the faces with the learned potential PET-MAD, 2 runs (144 atoms): 270 to 665 s each on 16 vCPUs (Intel Xeon).", "relaxations with the learned potential PET-MAD (144 atoms): 71 s on 8 vCPUs (AMD EPYC).", "a film's PBEsol single point in Quantum ESPRESSO (144 atoms): 3,781 s on 32 vCPUs (AMD EPYC).", "a crystal's PBEsol single point in Quantum ESPRESSO (24 atoms): 209 s on 16 vCPUs (AMD EPYC)."]}